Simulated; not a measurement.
{"formula": "YIr2Al2", "space_group": "I4/mmm", "property": "Bader charges", "method": {"name": "r²SCAN, with Bader's analysis of the density", "program": "our DFT code", "known_error": "In our tests on over 100 crystals, our DFT code's and VASP's mean charges of an element differed by 0.01 e in the median, and by about 0.3 e at most, in perchlorates, where our DFT code's match a calculation with all the electrons."}, "notes": ["A Bader charge is not an oxidation state: in a salt it's usually smaller, and in an alloy it also counts how the atoms share the space.", "Our own script averages the atoms' charges, and gives any maximum of the density on a bond between two like atoms of a non-metal or metalloid to those atoms.", "Electrons between the atoms, as in an electride, count as an atom's unless the density has a maximum there.", "The values leave out spin–orbit coupling."], "structure": {"cell": {"a": 3.935, "c": 11.511}, "sites": [["Y", "2a", 0, 0, 0], ["Ir", "4e", 0, 0, 0.3856], ["Al", "4d", 0, 0.5, 0.25]], "relaxed_in": "r²SCAN", "starting_structure": "a calculated one from the Open Quantum Materials Database"}, "values": {"mean_charges_e": {"Y": 1.84, "Ir": -2.94, "Al": 2.02}, "mean_basin_volumes_Å3": {"Y": 14.7, "Ir": 31.3, "Al": 5.9}}, "ground_state": {"method": "r²SCAN", "program": "our DFT code", "energy_above_hull_meV_per_atom": 72, "magnetic_order": "none"}, "run_times": {"this_property": ["Our DFT code, r²SCAN single point with Bader charges (5 atoms, 972 k-points): 24 s on 4 vCPUs (Intel Xeon)."]}}